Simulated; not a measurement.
{"formula": "Zr5InGa2", "space_group": "I4/mcm", "property": "Bader charges", "method": {"name": "r²SCAN, with Bader's analysis of the density", "program": "our DFT code", "known_error": "In our tests on over 100 crystals, our DFT code's and VASP's mean charges of an element differed by 0.01 e in the median, and by about 0.3 e at most, in perchlorates, where our DFT code's match a calculation with all the electrons."}, "notes": ["Sites are numbered by element in the order of the structure's list, and are given only where an element's atoms differ by 0.05 e or more.", "A Bader charge is not an oxidation state: in a salt it's usually smaller, and in an alloy it also counts how the atoms share the space.", "Our own script averages the atoms' charges, and gives any maximum of the density on a bond between two like atoms of a non-metal or metalloid to those atoms.", "Electrons between the atoms, as in an electride, count as an atom's unless the density has a maximum there.", "The remaining notes are on the crystal's structure and ground state.", "r²SCAN can give a metal moments that are too large, or that the real one lacks, and can choose the wrong order."], "structure": {"cell": {"a": 7.327, "c": 12.704}, "sites": [["Zr", "4c", 0, 0, 0], ["Zr", "16l", 0.1649, 0.6649, 0.1474], ["In", "4a", 0, 0, 0.25], ["Ga", "8h", 0.369, 0.869, 0]], "relaxed_in": "r²SCAN", "starting_structure": "a calculated one from the Alexandria database"}, "values": {"mean_charges_e": {"Zr": 1.04, "In": -1.9, "Ga": -1.64}, "charges_of_unlike_sites_e": {"Zr1": 1.09, "Zr2": 1.02}, "mean_basin_volumes_Å3": {"Zr": 18.6, "In": 30.4, "Ga": 23.6}}, "ground_state": {"method": "r²SCAN", "program": "our DFT code", "energy_above_hull_meV_per_atom": 26, "magnetic_order": "ferromagnetic"}, "run_times": {"this_property": ["Our DFT code, r²SCAN single point with Bader charges (16 atoms, 245 k-points, spin-polarised): 36 s on 16 vCPUs (AMD EPYC)."]}}